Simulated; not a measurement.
{"formula": "Nb2P5", "space_group": "Pnma", "property": "surface energy and work function", "of": {"face": "(1 0 0)", "termination": "P, with P at 1.04 Å beneath it as cut"}, "method": {"name": "r²SCAN on a slab", "program": "dft", "known_error": "In our r²SCAN tests, work functions were 0.2 eV too low on average and up to 0.7 (37 faces of 16 crystals), and five elements' mean surface energies within 21% of measurement; compounds' are untested."}, "notes": ["The surface stress is rough: in our test on one face of a metal, it went from 0.8 to 1.9 N/m with the mesh and the thickness.", "The cut isn't flat, but goes round some atoms.", "The cut breaks 14.9 P–P (2.20 to 2.24 Å) and 7.5 Nb–P (2.57 Å) bonds per nm², besides 7.5 P–P (2.65 Å) contacts, for the two new faces together.", "The slab is bare and stoichiometric. A learned potential (PET-OMat) chose its cut and starting positions, from which r²SCAN relaxed it, with its middle held. A reconstruction may have been missed, and no other thickness was tried."], "caution": "Some of these results are doubtful; see the notes after them.", "values": {"surface_energy_J_per_m2": 1.3, "work_function_eV": 4.51, "tensile_surface_stress_averaged_over_directions_N_per_m": 2.9, "outer_atoms_move_out_from_slab_middle_A": {"P": -0.05}}, "structure": {"cell": {"a": 16.745, "b": 3.383, "c": 7.916}, "sites": [["Nb", "4c", 0.0952, 0.25, 0.1647], ["Nb", "4c", 0.2736, 0.25, 0.1737], ["P", "4c", 0.022, 0.25, 0.8798], ["P", "4c", 0.0403, 0.25, 0.4626], ["P", "4c", 0.1155, 0.25, 0.6844], ["P", "4c", 0.3153, 0.25, 0.4973], ["P", "4c", 0.3149, 0.25, 0.847]], "relaxed_in": "r²SCAN", "starting_structure": "a calculated one from the Materials Project", "slab": {"atoms": 28, "thickness_A": 16.7, "surface_cell": {"a": 3.38, "b": 7.92, "gamma": 90.0}}}, "ground_state": {"method": "r²SCAN", "program": "dft", "energy_above_hull_meV_per_atom": 19, "magnetic_order": "none"}, "notes_on_the_results": {"notes": ["Relaxing forms new P–P bonds of 2.27 Å in place of severed ones.", "It moves P atoms by up to 1.6 Å, so the values are of a face that has rearranged, and may no longer end as it was cut."]}, "run_times": {"this_property": ["The learned potential PET-OMat, first guess at the structure, which DFT may not use (28 atoms): 7 s on 4 vCPUs (Intel Xeon).", "The learned potential PET-OMat, screening and relaxations of candidate slabs, 4 runs (at most 112 atoms): from 54 s (1 face) to 7.7 min (13 faces) on 16 vCPUs (Intel Xeon), summing to 14 min.", "r²SCAN relaxation in a fixed cell, 4 runs (cell with vacuum): from 37 s (28 atoms, 55 k-points, 7 steps) to 4.1 min (112 atoms, 12 k-points, 7 steps) on 16 vCPUs (Intel Xeon), summing to 7.8 min.", "r²SCAN single point, 8 runs: from 23 s (28 atoms, 112 k-points, cell with vacuum) to 3.3 min (112 atoms, 24 k-points, cell with vacuum) on 16 vCPUs (Intel Xeon), summing to 11 min.", "Together these used 8.8 vCPU-hours.", "These runs were for 4 cuts of its faces together."]}}